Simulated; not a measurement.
{"formula": "CoAl6", "space_group": "Cmcm", "property": "electric field gradients and quadrupole couplings", "method": {"name": "r²SCAN", "program": "dft", "known_error": "In our tests on 74 crystals, 83 quadrupole couplings of various elements lay typically 10% from the measured ones, and within 25% four times in five, though small ones can be far off."}, "notes": ["The gradients are for atoms at rest. Vzz is the tensor's principal value of largest size. A coupling is the size of eQVzz/h, for the isotope's tabulated quadrupole moment Q (Stone, IAEA, INDC(NDS)-0833, 2021). A site's number counts its element's sites in the structure's order.", "The remaining notes are on the crystal's structure and ground state.", "r²SCAN puts the magnetic metals Cr, Fe and Co too low in energy beside many of their compounds, so one that has been made can seem unstable, most of all where that element is among its competing phases."], "caution": "Some of these results are doubtful; see the notes after them.", "structure": {"cell": {"a": 7.394, "b": 6.383, "c": 8.694}, "sites": [["Co", "4c", 0, 0.0365, 0.25], ["Al", "8e", 0.1792, 0, 0], ["Al", "8f", 0, 0.3538, 0.0997], ["Al", "8g", 0.1814, 0.7055, 0.25]], "relaxed_in": "r²SCAN", "starting_structure": "a calculated one from the Alexandria database"}, "values": {"sites": {"Co": {"Vzz_1e21_V_per_m2": 1.45, "asymmetry": 0.85, "isotope": "59Co", "quadrupole_coupling_size_MHz": 14.7, "highest_NQR_line_MHz": 2.91}, "Al1": {"Vzz_1e21_V_per_m2": 1.78, "asymmetry": 0.45, "Vzz_axis": "along b", "isotope": "27Al", "quadrupole_coupling_size_MHz": 6.32, "highest_NQR_line_MHz": 1.83}, "Al2": {"Vzz_1e21_V_per_m2": -2.09, "asymmetry": 0.4, "Vzz_axis": "along its bonds to Al and Co", "isotope": "27Al", "quadrupole_coupling_size_MHz": 7.4, "highest_NQR_line_MHz": 2.16}, "Al3": {"Vzz_1e21_V_per_m2": -2.54, "asymmetry": 0.32, "Vzz_axis": "at 16° to its shortest bond (to Co)", "isotope": "27Al", "quadrupole_coupling_size_MHz": 9.01, "highest_NQR_line_MHz": 2.65}}}, "ground_state": {"method": "r²SCAN", "program": "dft", "energy_above_hull_meV_per_atom": 59, "magnetic_order": "none"}, "notes_on_the_results": {"notes": ["By Löwdin's projections, Al1's p orbital along the axis of Vzz holds 0.69 electrons, and the two across it 0.77 each on average; Al2's p orbital along the axis of Vzz holds 0.78 electrons, and the two across it 0.69 each on average; Al3's p orbital along the axis of Vzz holds 0.80 electrons, and the two across it 0.63 each on average. These counts move charge from anions to cations, so they compare only between sites with like neighbours, and to about 0.03 electron. In our tests an imbalance of under 0.2 electron followed the gradient poorly.", "At Co, a coarser mesh of k-points may change the gradient by up to a quarter, or by 0.04 × 10²¹ V/m² where it is small.", "Where the asymmetry is near 1, Vzz's sign and axis say little."]}, "run_times": {"this_property": ["r²SCAN single point with electric field gradients, 2 runs (14 atoms): 5 s (500 k-points) and 11 s (980 k-points) on 16 vCPUs (AMD EPYC).", "r²SCAN single point (14 atoms, 500 k-points): 8 s on 16 vCPUs (AMD EPYC).", "Together these used 6.4 vCPU-minutes."]}}